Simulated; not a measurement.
{"formula": "Cu2ZnSnSe4", "space_group": "I-42m", "property": "Mössbauer parameters", "of": {"nucleus": "119Sn"}, "method": {"name": "r²SCAN", "program": "dft", "known_error": "In our tests its isomer shifts missed 27 measured ones by 0.12 mm/s on average, and its splittings were typically a quarter off, and too large for tin(II)."}, "notes": ["The parameters are for atoms at rest. The splitting has the sign of eQVzz, for the excited nucleus's tabulated quadrupole moment Q of −132 mb (Stone, IAEA, INDC(NDS)-0833, 2021).", "The isomer shift is against CaSnO₃ or SnO₂, from the density at the nucleus by a straight line that is fitted to measured shifts. How well it ranks similar crystals hasn't been tested.", "Spin–orbit coupling is left out, which can move the gradients at and beside Sn. In our tests it moved some heavy elements' by next to nothing, and Bi's in Bi₂Se₃ by over half.", "The remaining notes are on the crystal's structure and ground state.", "r²SCAN puts Cu's and Ag's filled d levels too high, so such a compound's gap is typically 0.6 to 1.1 eV too narrow, and can close."], "values": {"sites": {"Sn": {"isomer_shift_mm_per_s": 1.92, "quadrupole_splitting_mm_per_s": -0.1, "Vzz_1e21_V_per_m2": 1.22, "asymmetry": 0, "Vzz_axis": "along c"}}}, "structure": {"cell": {"a": 5.689, "c": 11.422}, "sites": [["Cu", "4d", 0, 0.5, 0.25], ["Zn", "2a", 0, 0, 0], ["Sn", "2b", 0, 0, 0.5], ["Se", "8i", 0.2411, 0.2411, 0.1342]], "relaxed_in": "r²SCAN", "starting_structure": "a calculated one from the Materials Project"}, "ground_state": {"method": "r²SCAN", "program": "dft", "energy_above_hull_meV_per_atom": 9, "magnetic_order": "none"}, "notes_on_the_results": {"notes": ["By Löwdin's projections, Sn's valence shell holds 1.35 s and 2.00 p electrons, of which the p orbital along the axis of Vzz holds 0.65 electrons, and the two across it 0.68 each on average. These counts move charge from anions to cations, so they compare only between sites with like neighbours, and to about 0.03 electron. So small an imbalance says little about the gradient. In a few test crystals an s electron was worth about +3.6 mm/s of shift, and a p electron −0.4."]}, "run_times": {"this_property": ["r²SCAN single point with electric field gradients (8 atoms, 2,000 k-points): 26 s on 16 vCPUs (Intel Xeon).", "r²SCAN single point with electric field gradients (8 atoms, 1,024 k-points): 21 s on 4 vCPUs (AMD EPYC).", "r²SCAN single point (8 atoms, 432 k-points): 29 s on 4 vCPUs (AMD EPYC).", "Together these used 10 vCPU-minutes."]}}